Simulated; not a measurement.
{"formula": "Sr2HfO4", "space_group": "P4_2/ncm", "property": "phonon spectrum", "method": {"name": "harmonic phonons by finite displacements in r²SCAN", "program": "The DFT code for the forces and phonopy 4.13 for the interpolation, with our own scripts for the force constants and sums", "known_error": "In our tests of r²SCAN on insulators without moments, the highest optical frequency at Γ, without any longitudinal shift, was typically 1.3% from the measured one (91 crystals) and the entropy at 298 K 1.2% (62), with nine in ten within about 6 and 4%, but one soft polar mode was 30% too low."}, "notes": ["The force constants are from frozen waves at 6 distinct wavevectors, on a superlattice that is at least 11 Å across.", "The LO–TO splitting is from Born charges and ε∞ found by perturbation theory with r²SCAN.", "The sums over the modes are given whether or not the crystal survives to each temperature, and leave out anharmonicity and thermal expansion.", "An instability between the calculated wavevectors could be missed, as could a weak one to a uniform strain.", "The Debye temperature is that of a Debye spectrum with the same mean frequency, and can lie far from the usual one, which rests on the sound waves.", "The dispersion's lines are in the reciprocal axes of the conventional cell, and run from Γ up to the wave that doubles the primitive cell. A point with * is interpolated, which is least sure for the lowest branches, and can make a real mode imaginary. At ζ = 0 the longitudinal modes have their shift for that direction.", "The values leave out spin–orbit coupling.", "The remaining notes are on the crystal's structure and ground state.", "The gap in r²SCAN is typically 20 to 30% too narrow, by our tests."], "values": {"has_imaginary_modes": false, "highest_frequency_cm-1": 822, "optical_frequencies_at_gamma_cm-1": [44, 44, 60, 60, 95, 98, 102, 102, 102, 114, 116, 116, 116, 122, 122, 125, 126, 126, 126, 133, 133, 140, 140, 142, 160, 161, 161, 162, 164, 167, 171, 171, 174, 192, 202, 204, 204, 206, 206, 208, 215, 216, 221, 236, 236, 247, 247, 249, 249, 257, 259, 275, 275, 289, 302, 310, 321, 342, 362, 373, 377, 391, 401, 413, 413, 460, 460, 478, 522, 522, 542, 542, 565, 587, 587, 591, 622, 622, 652, 822, 822], "frequencies_at_zone_boundary_cm-1": {"Z": [35, 35, 39, 39, 48, 48, 72, 72, 104, 104, 108, 108, 110, 110, 118, 118, 119, 119, 125, 125, 139, 139, 139, 139, 140, 140, 140, 140, 144, 144, 159, 159, 178, 178, 178, 178, 205, 205, 207, 207, 210, 210, 212, 212, 215, 215, 219, 219, 244, 244, 259, 259, 266, 266, 269, 269, 304, 304, 320, 320, 371, 371, 384, 384, 404, 404, 405, 405, 471, 471, 518, 518, 542, 542, 577, 577, 587, 587, 622, 622, 648, 648, 822, 822], "X": [48, 48, 62, 62, 82, 82, 93, 93, 100, 100, 105, 105, 110, 110, 111, 111, 123, 123, 130, 130, 138, 138, 139, 139, 153, 153, 156, 156, 156, 156, 171, 171, 182, 182, 189, 189, 196, 196, 199, 199, 203, 203, 203, 203, 219, 219, 235, 235, 253, 253, 274, 274, 283, 283, 300, 300, 335, 335, 346, 346, 355, 355, 373, 373, 402, 402, 407, 407, 473, 473, 503, 503, 533, 533, 546, 546, 596, 596, 597, 597, 771, 771, 773, 773], "R": [53, 53, 53, 53, 88, 88, 88, 88, 104, 104, 104, 104, 113, 113, 113, 113, 124, 124, 124, 124, 146, 146, 146, 146, 154, 154, 154, 154, 157, 157, 157, 157, 183, 183, 183, 183, 197, 197, 197, 197, 205, 205, 205, 205, 228, 228, 228, 228, 268, 268, 268, 268, 283, 283, 283, 283, 342, 342, 342, 342, 365, 365, 365, 365, 403, 403, 403, 403, 495, 495, 495, 495, 538, 538, 538, 538, 596, 596, 596, 596, 772, 772, 772, 772], "M": [54, 54, 70, 70, 78, 78, 82, 82, 91, 91, 101, 101, 105, 105, 112, 112, 118, 118, 120, 120, 121, 121, 123, 123, 151, 151, 159, 159, 160, 160, 176, 176, 183, 183, 201, 201, 204, 204, 213, 213, 219, 219, 225, 225, 259, 259, 261, 261, 266, 266, 285, 285, 285, 285, 296, 296, 299, 299, 313, 313, 384, 384, 393, 393, 394, 394, 400, 400, 485, 485, 491, 491, 530, 530, 538, 538, 546, 546, 578, 578, 750, 750, 799, 799], "A": [55, 55, 75, 75, 80, 80, 82, 82, 86, 86, 101, 101, 106, 106, 111, 111, 115, 115, 115, 115, 123, 123, 125, 125, 141, 141, 167, 167, 169, 169, 171, 171, 187, 187, 200, 200, 210, 210, 213, 213, 219, 219, 225, 225, 256, 256, 259, 259, 259, 259, 282, 282, 285, 285, 298, 298, 302, 302, 311, 311, 377, 377, 380, 380, 403, 403, 407, 407, 493, 493, 497, 497, 530, 530, 534, 534, 543, 543, 578, 578, 750, 750, 799, 799]}, "dispersion_cm-1": {"(ζ, 0, 0)": {"ζ = 0": [0, 0, 0, 44, 44, 60, 60, 95, 98, 102, 102, 102, 114, 116, 116, 117, 122, 122, 125, 126, 126, 126, 133, 137, 140, 142, 143, 160, 161, 161, 162, 164, 167, 171, 174, 175, 192, 202, 204, 204, 206, 208, 215, 216, 221, 231, 236, 245, 247, 249, 249, 257, 259, 275, 275, 289, 302, 310, 321, 342, 362, 373, 377, 391, 398, 401, 413, 413, 460, 460, 478, 522, 522, 542, 561, 565, 587, 591, 622, 622, 652, 694, 822, 822], "ζ = 1/4*": [42, 51, 62, 65, 73, 80, 87, 88, 102, 102, 102, 104, 106, 106, 106, 117, 118, 123, 127, 127, 129, 131, 134, 135, 140, 145, 146, 149, 161, 164, 164, 169, 173, 174, 185, 192, 192, 200, 202, 204, 204, 211, 213, 217, 224, 225, 226, 237, 251, 257, 257, 257, 279, 286, 293, 296, 310, 318, 328, 338, 355, 368, 374, 393, 402, 402, 407, 411, 465, 473, 477, 523, 528, 540, 546, 566, 578, 580, 616, 616, 703, 723, 809, 810], "ζ = 1/2": [48, 48, 62, 62, 82, 82, 93, 93, 100, 100, 105, 105, 110, 110, 111, 111, 123, 123, 130, 130, 138, 138, 139, 139, 153, 153, 156, 156, 156, 156, 171, 171, 182, 182, 189, 189, 196, 196, 199, 199, 203, 203, 203, 203, 219, 219, 235, 235, 253, 253, 274, 274, 283, 283, 300, 300, 335, 335, 346, 346, 355, 355, 373, 373, 402, 402, 407, 407, 473, 473, 503, 503, 533, 533, 546, 546, 596, 596, 597, 597, 771, 771, 773, 773]}, "(ζ, ζ, 0)": {"ζ = 0": [0, 0, 0, 44, 44, 60, 60, 95, 98, 102, 102, 102, 114, 116, 116, 117, 122, 122, 125, 126, 126, 126, 133, 137, 140, 142, 143, 160, 161, 161, 162, 164, 167, 171, 174, 175, 192, 202, 204, 204, 206, 208, 215, 216, 221, 231, 236, 245, 247, 249, 249, 257, 259, 275, 275, 289, 302, 310, 321, 342, 362, 373, 377, 391, 398, 401, 413, 413, 460, 460, 478, 522, 522, 542, 561, 565, 587, 591, 622, 622, 652, 694, 822, 822], "ζ = 1/4*": [43, 57, 61, 72, 83, 87, 91, 91, 95, 99, 101, 103, 103, 108, 110, 113, 115, 117, 122, 128, 130, 134, 135, 143, 144, 149, 151, 159, 160, 164, 171, 174, 175, 179, 179, 183, 190, 193, 202, 206, 211, 213, 217, 220, 226, 233, 249, 251, 251, 261, 264, 267, 272, 280, 294, 302, 313, 322, 324, 343, 357, 358, 384, 394, 399, 401, 405, 407, 473, 476, 477, 521, 529, 537, 542, 542, 565, 589, 590, 612, 715, 759, 788, 813], "ζ = 1/2": [54, 54, 70, 70, 78, 78, 82, 82, 91, 91, 101, 101, 105, 105, 112, 112, 118, 118, 120, 120, 121, 121, 123, 123, 151, 151, 159, 159, 160, 160, 176, 176, 183, 183, 201, 201, 204, 204, 213, 213, 219, 219, 225, 225, 259, 259, 261, 261, 266, 266, 285, 285, 285, 285, 296, 296, 299, 299, 313, 313, 384, 384, 393, 393, 394, 394, 400, 400, 485, 485, 491, 491, 530, 530, 538, 538, 546, 546, 578, 578, 750, 750, 799, 799]}, "(0, 0, ζ)": {"ζ = 0": [0, 0, 0, 44, 44, 60, 60, 95, 98, 102, 102, 102, 114, 117, 117, 117, 122, 125, 125, 126, 126, 126, 133, 133, 140, 140, 142, 161, 161, 162, 164, 167, 171, 171, 172, 174, 192, 202, 204, 204, 206, 206, 209, 215, 216, 221, 236, 236, 247, 247, 249, 249, 259, 259, 275, 275, 289, 302, 321, 339, 362, 373, 377, 391, 401, 406, 413, 413, 460, 460, 522, 522, 542, 542, 565, 587, 587, 591, 622, 622, 642, 652, 822, 822], "ζ = 1/4*": [20, 20, 38, 44, 44, 54, 54, 96, 100, 102, 105, 105, 106, 114, 116, 120, 120, 122, 122, 124, 127, 133, 135, 135, 140, 140, 142, 153, 153, 159, 159, 162, 173, 175, 175, 176, 201, 203, 205, 205, 209, 209, 209, 213, 215, 217, 228, 228, 244, 244, 258, 258, 259, 260, 273, 273, 294, 308, 316, 333, 365, 375, 377, 389, 402, 405, 409, 409, 466, 466, 520, 520, 542, 542, 569, 587, 587, 587, 622, 622, 644, 651, 822, 822], "ζ = 1/2": [35, 35, 39, 39, 48, 48, 72, 72, 104, 104, 108, 108, 110, 110, 118, 118, 119, 119, 125, 125, 139, 139, 139, 139, 140, 140, 140, 140, 144, 144, 159, 159, 178, 178, 178, 178, 205, 205, 207, 207, 210, 210, 212, 212, 215, 215, 219, 219, 244, 244, 259, 259, 266, 266, 269, 269, 304, 304, 320, 320, 371, 371, 384, 384, 404, 404, 405, 405, 471, 471, 518, 518, 542, 542, 577, 577, 587, 587, 622, 622, 648, 648, 822, 822]}}, "density_of_states": {"bin_width_cm-1": 50, "percent_of_modes": [1, 11, 19, 14, 12, 8, 5, 6, 4, 4, 5, 4, 1, 0, 1, 2, 1]}, "mean_frequency_cm-1": 276, "mean_frequency_by_element_cm-1": {"Sr": 136, "Hf": 170, "O": 372}, "debye_temperature_of_the_mean_frequency_K": 529, "widest_gap_cm-1": 47, "branch_groups": [{"branches": 68, "range_cm-1": [0, 413], "kinetic_energy_percent": {"O": 48, "Sr": 35, "Hf": 17}}, {"branches": 12, "range_cm-1": [460, 622], "kinetic_energy_percent": {"O": 98}}, {"branches": 4, "range_cm-1": [642, 822], "kinetic_energy_percent": {"O": 98}}], "zero_point_energy_meV_per_atom": 51.3, "vibrational_free_energy_meV_per_atom": {"50 K": 51, "100 K": 48, "200 K": 35, "298 K": 13, "600 K": -95, "1000 K": -294}, "vibrational_entropy_J_per_K_mol_atoms": {"50 K": 2.2, "100 K": 7.7, "200 K": 17.9, "298 K": 25.7, "600 K": 41.5, "1000 K": 53.8}, "isochoric_heat_capacity_J_per_K_mol_atoms": {"50 K": 4.8, "100 K": 11.3, "200 K": 18.0, "298 K": 20.9, "600 K": 23.7, "1000 K": 24.5}, "isochoric_specific_heat_at_298_K_J_per_g_K": 0.351, "mean_on_site_force_constant_N_per_m": {"Sr": 114, "Hf": 397, "O": 163}, "rms_displacement_along_one_axis_at_298_K_Å": {"Sr": 0.087, "Hf": 0.06, "O": 0.102}, "rms_displacement_along_one_axis_at_0_K_Å": {"Sr": 0.041, "Hf": 0.027, "O": 0.062}, "rms_displacement_by_axis_at_298_K_Å": {"Sr": {"c": 0.072, "perpendicular to c": 0.093}, "Hf": {"c": 0.07, "perpendicular to c": 0.055}, "O": {"c": 0.096, "perpendicular to c": 0.105}}}, "structure": {"origin_choice": 2, "cell": {"a": 5.821, "c": 12.575}, "sites": [["Sr", "8i", 0.0139, 0.0139, 0.1483], ["Hf", "4c", 0, 0, 0.5], ["O", "4a", 0.75, 0.25, 0], ["O", "4e", 0.25, 0.25, 0.4736], ["O", "8i", 0.0444, 0.0444, 0.6636]], "relaxed_in": "r²SCAN", "starting_structure": "a calculated one from the Materials Project"}, "ground_state": {"method": "r²SCAN", "program": "dft", "energy_above_hull_meV_per_atom": 11, "magnetic_order": "none"}, "notes_on_the_results": {"notes": ["The optical frequencies at Γ are without the shift of the longitudinal modes, which takes none above the highest.", "The zone's boundary is listed only where a wave doubles the cell. The softest mode there has 35% of its kinetic energy on Sr, 33% on O and 32% on Hf, and moves the atoms mostly perpendicular to c. O moves furthest."]}, "run_times": {"this_property": ["r²SCAN single point (28 atoms, 32 k-points): 31 s on 4 vCPUs (AMD EPYC).", "r²SCAN single point, 60 runs: from 12 s (28 atoms, 32 k-points) to 46 s (56 atoms, 16 k-points) on 16 vCPUs (AMD EPYC), summing to 29 min.", "r²SCAN DFPT permittivity and Born charges with their ground state (28 atoms, 32 k-points, further k-points of its own for the field's response): 34 s on 16 vCPUs (AMD EPYC).", "phonopy, phonon spectrum and thermal properties from given force constants (28 atoms): 4 s on 4 vCPUs (AMD EPYC).", "phonopy, phonon density of states from given force constants (28 atoms): 2 s on 4 vCPUs (AMD EPYC).", "phonopy, phonon dispersion from given force constants (28 atoms): 2 s on 4 vCPUs (AMD EPYC).", "Together these used 8.0 vCPU-hours."]}}